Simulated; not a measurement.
{"formula": "Y8Sn5Bi", "space_group": "I-4", "property": "plasma frequency and Fermi velocity", "method": {"name": "r²SCAN", "program": "The DFT code and BoltzTraP2 26.3.1", "known_error": "In our tests on 28 metals, its plasma frequencies missed the measured ones by 13% in the median and were mostly too high, most of all in the magnets Fe and FeSn, at 1.7 and 2.6 times the measured."}, "notes": ["BoltzTraP2 interpolated the bands from 75 irreducible k-points. The sums over the Fermi surface are at 300 K, without spin–orbit coupling. The plasma frequency is Drude's, unscreened. All electrons are taken to have one mean free path λ, which isn't calculated. Correlations that make electrons heavier are left out.", "These are the figures of the magnetic order that is given, and can change much with that order."], "caution": "The crystal's structure or ground state is in some doubt; see the notes after the results.", "structure": {"cell": {"a": 9.317, "c": 9.304}, "sites": [["Y", "8g", 0.0713, 0.1752, 0.3047], ["Y", "8g", 0.0713, 0.3186, 0.9413], ["Sn", "2a", 0, 0, 0], ["Sn", "8g", 0.1267, 0.2501, 0.623], ["Bi", "2c", 0, 0.5, 0.25]], "relaxed_in": "r²SCAN", "starting_structure": "a calculated one from the Alexandria database"}, "values": {"plasma_frequency_eV": 1.31, "rms_fermi_velocity_1e5_m_per_s": 1.7, "resistivity_times_mean_free_path_1e-16_ohm_m2": 52.4, "lowest_plasma_frequency_eV": 1.27, "highest_plasma_frequency_eV": 1.4, "resistivity_times_mean_free_path_along_best_axis_1e-16_ohm_m2": 46.6, "resistivity_times_mean_free_path_along_worst_axis_1e-16_ohm_m2": 55.8, "spin_polarisation_of_current_percent": 81}, "ground_state": {"method": "r²SCAN", "program": "dft", "energy_above_hull_meV_per_atom": 22, "magnetic_order": "ferromagnetic", "kind_of_order_is_decided_in_this_method": false}, "notes_on_the_results": {"notes": ["The plasma frequency is 1.27 eV in the ab plane and 1.40 along c, with a root mean square of 1.31.", "The resistivity times λ is 55.8 × 10⁻¹⁶ Ω m² in the ab plane and 46.6 along c, with a harmonic mean of 52.4.", "The mean plasma frequency is 1.25 eV for the majority spin and 0.40 eV for the minority spin, which add in squares. In these sums the two spins have 0.58 and 0.07 states per eV and atom, with root-mean-square velocities of 1.72 and 1.60 × 10⁵ m/s. With one relaxation time, the current's spin polarisation is 81%, in favour of the majority spin.", "The remaining notes are on the crystal's structure and ground state.", "The magnetic order is undecided, since no order with opposed spins was tried. DFT often gives a metal weak moments that the real one lacks, so this one's may not be real."]}, "run_times": {"this_property": ["r²SCAN single point with band energies, 3 runs (14 atoms, 6×6×6 k-mesh, spin-polarised): from 41 s (bands at 75 k-points) to 2.4 min (bands at 320 k-points) on 16 vCPUs (AMD EPYC), summing to 3.9 min.", "BoltzTraP2, band interpolation and Boltzmann transport, 2 runs (14 atoms, 18 bands): 3 s (32 irreducible k-points) and 4 s (75 irreducible k-points) on 4 vCPUs (AMD EPYC).", "Together these used 62 vCPU-minutes."]}}